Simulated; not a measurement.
{"molecule": "Cu(NEtMe)", "what": "The cross section and rate for the ionisation of (ethylmethylamido)copper by electrons, with its polarisability, in the gas", "formula": "C3H8CuN", "ligands": {"NEtMe": "ethylmethylamido"}, "about": "Each species is calculated as one molecule in vacuum, in its lowest form found. Molecules are chosen to fill series, and some have never been made.", "series": ["The ions of M(NEtMe), in the gas", "The ions of CuX, in the gas"], "method": {"structure": "The lowest form found of the neutral, a singlet, from starts that the learned potential OrbMol-v2 proposed. It was relaxed in ωB97X-D3(BJ), in PySCF.", "cross_section": "The binary-encounter-Bethe (BEB) model of Kim and Rudd (Phys. Rev. A 50, 3954), a formula with no fitted constant, on the binding and kinetic energies of Hartree–Fock orbitals from PySCF 2.15.1. Those are in def2-TZVP. The level with the largest share (98%) of the orbital that ωB97X-D3(BJ)'s ion lacks is moved to ωB97M-V's vertical ionisation energy, as is any that lies above that, and the others keep Hartree–Fock's energies, which are often too deep. The rates depend strongly on those levels, so they're rougher than the peak. It's the total over all the ions that a collision gives, but leaves out excitation followed by autoionisation. Orbitals of like energies are listed together. Atoms beyond Ne have that basis uncontracted, and SBKJC core potentials, after Huo and Kim (Chem. Phys. Lett. 319, 576). Ionisation from those cores is left out.", "on_G₀W₀'s_levels": "The same sum, on ωB97X-D3(BJ)'s orbitals in that basis, with their binding energies from PySCF's G₀W₀ (density-fitted, by analytic continuation), and with no level moved. Each estimates a band of the photoelectron spectrum, without spin–orbit coupling, though beyond about 20 eV a real band often breaks up into satellites. Levels that DFT puts deeper than 40 eV only keep DFT's energies, and are marked so. A level's make-up is Löwdin's, in the free atoms' orbitals.", "dipole_and_polarisability": "ωB97M-V without its VV10 term, in PySCF, with all electrons in x2c-TZVPPall and diffuse functions. The polarisability is the electronic part alone, from the dipole in small static fields."}, "checks_against_measurements": ["On 1 measured peak cross section of a transition metal's compound, BEB on Hartree–Fock's levels is off by 0.30 Å² (2.0%), but that is too few to judge. BEB on G₀W₀'s levels is off by 9.7%.", "The rates, and the cross sections away from the peak, aren't checked.", "On 23 measured first photoelectron bands of transition metals' compounds (mostly closed shells), G₀W₀ is off by a mean of 0.25 eV (2.6%) and at most 0.7 eV, which passes the limit of 5% that was set beforehand. Their deeper levels aren't checked.", "On 16 measured polarisabilities (of hydrides, halides, three metallocenes and OsO4), ωB97M-V is off by a mean of 0.31 Å³ (3.6%), which passes the limit of 6% that was set beforehand, as do its trends. It had no case like this one, so this counts as unchecked."], "vertical_ionisation_energy_eV": {"ωB97M-V": 6.88, "PBE0-D3(BJ)": 6.81, "r²SCAN-D4": 6.85, "B2GP-PLYP-D3(BJ)": 6.98, "CCSD(T)": 6.99}, "Hartree–Fock_orbitals_[binding_eV,kinetic_eV,electrons]": [[7.6, 49.6, 2, "moved to the ionisation energy"], [9.8, 78.9, 2], [12.3, 55.0, 2], [12.5, 43.0, 2], [13.0, 109.2, 2], [13.3, 187.5, 2], [13.6, 238.4, 6], [14.0, 137.7, 2], [14.6, 49.2, 2], [15.4, 47.9, 2], [15.9, 44.3, 2], [16.4, 28.9, 2], [20.7, 38.6, 2], [23.1, 38.0, 2], [26.6, 36.9, 2], [30.7, 45.4, 2], [92.0, 137.2, 6], [140.7, 72.1, 2], [305.0, 436.0, 6], [421.0, 602.0, 2]], "BEB_cross_section_Å²": {"8 eV": 0.263, "10 eV": 0.745, "12 eV": 1.3, "15 eV": 2.48, "20 eV": 5.1, "30 eV": 9.03, "50 eV": 12.7, "70 eV": 13.7, "100 eV": 13.8, "200 eV": 11.7, "500 eV": 7.44, "1000 eV": 4.69}, "its_peak": {"eV": 85, "Å²": 13.9}, "BEB_rate_coefficient_for_Maxwellian_electrons_m³_per_s": {"kT = 2 eV": {"value": 8.7e-16, "with_the_methods'_highest_and_lowest_ionisation_energies": [8.2e-16, 9e-16]}, "kT = 3 eV": {"value": 4.4e-15, "with_the_methods'_highest_and_lowest_ionisation_energies": [4.3e-15, 4.5e-15]}, "kT = 5 eV": {"value": 2.1e-14, "with_the_methods'_highest_and_lowest_ionisation_energies": [2.1e-14, 2.2e-14]}, "kT = 10 eV": {"value": 9.7e-14, "with_the_methods'_highest_and_lowest_ionisation_energies": [9.6e-14, 9.8e-14]}}, "on_G₀W₀'s_levels": {"G₀W₀_levels_[binding_eV,kinetic_eV,electrons,make-up]": [[7.0, 59.8, 2, "67% N 2p"], [8.8, 134.3, 2, "42% Cu 3d, 24% N 2p"], [10.1, 253.8, 6, "97% Cu 3d"], [10.3, 229.6, 2, "89% Cu 3d"], [11.2, 122.3, 2, "41% Cu 3d, 22% C 2p"], [11.9, 42.2, 2, "61% C 2p, 25% H 1s"], [12.1, 37.7, 2, "52% C 2p, 37% H 1s"], [13.0, 43.5, 2, "48% C 2p, 33% H 1s"], [13.8, 29.3, 2, "56% C 2p, 33% H 1s"], [14.5, 35.4, 2, "54% C 2p, 20% H 1s"], [14.9, 35.1, 2, "54% C 2p, 20% N 2p"], [15.3, 26.3, 2, "58% C 2p, 25% H 1s"], [18.7, 38.9, 2, "29% C 2p, 29% H 1s"], [20.7, 39.2, 2, "39% C 2s, 33% H 1s"], [23.4, 37.9, 2, "52% C 2s, 26% H 1s"], [26.4, 46.5, 2, "39% N 2s, 31% C 2s"], [78.7, 137.0, 6, "100% Cu 3p", "DFT's"], [122.5, 71.9, 2, "99% Cu 3s", "DFT's"], [279.3, 435.5, 6, "99% C 1s", "DFT's"], [390.7, 601.5, 2, "100% N 1s", "DFT's"]], "BEB_cross_section_Å²": {"8 eV": 0.188, "10 eV": 0.652, "12 eV": 1.34, "15 eV": 3.02, "20 eV": 6.33, "30 eV": 11.0, "50 eV": 15.1, "70 eV": 16.1, "100 eV": 16.0, "200 eV": 13.5, "500 eV": 8.54, "1000 eV": 5.38}, "its_peak": {"eV": 82, "Å²": 16.2}, "BEB_rate_coefficient_for_Maxwellian_electrons_m³_per_s": {"kT = 2 eV": 8.6e-16, "kT = 3 eV": 4.9e-15, "kT = 5 eV": 2.5e-14, "kT = 10 eV": 1.2e-13}, "agreement": "Its first level, at 7.03 eV, is 2% above ωB97M-V's vertical ionisation energy. Its peak is 17% above that on Hartree–Fock's levels, and its rate at kT = 3 eV is 10% above theirs."}, "in_ωB97M-V": {"dipole_moment_D": 2.86, "mean_polarisability_Å³": 11.9}, "atoms_in_ωB97X-D3(BJ)_Å": "Cu 0.000 0.000 0.000; C -2.468 -1.728 -0.260; C -2.175 -0.915 -1.515; N -1.330 0.226 -1.241; C -1.041 0.982 -2.441; H -1.540 -2.180 0.138; H -2.897 -1.083 0.524; H -3.174 -2.549 -0.463; H -3.139 -0.554 -1.935; H -1.745 -1.586 -2.294; H -0.415 1.860 -2.211; H -1.979 1.363 -2.897; H -0.521 0.397 -3.232", "run_times": ["ωB97X-D3(BJ) relaxations of a neutral species, with its vibrations, and its single points in four functionals and with spin–orbit coupling, and its ions at that structure, its Hartree–Fock orbitals and its dipole in small fields, in PySCF (13 atoms): 723 s on 4 vCPUs (AMD EPYC).", "ωB97X-D3(BJ) single points of a neutral and its cation, with the neutral's Hartree–Fock orbitals and G0W0 levels, in PySCF (13 atoms): 120 s on 4 vCPUs (Intel Xeon)."]}